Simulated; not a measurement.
{"formula": "WAl4", "space_group": "Cm", "property": "surface energy and work function", "of": {"face": "(0 0 1)", "terminations": ["W, with 2 Al at 0.96 Å beneath it as cut", "2 Al, with Al at 0.42 Å beneath it as cut"]}, "method": {"name": "r²SCAN on a slab", "program": "dft", "known_error": "In our r²SCAN tests, work functions were 0.2 eV too low on average and up to 0.7 (37 faces of 16 crystals), and five elements' mean surface energies within 21% of measurement; compounds' are untested."}, "notes": ["The surface stress is rough: in our test on one face of a metal, it went from 0.8 to 1.9 N/m with the mesh and the thickness.", "The cut breaks 34.5 Al–Al (2.80 to 3.17 Å), 15.1 W–Al (2.63 to 2.81 Å) and 4.3 W–W (3.32 Å) bonds per nm², for the two new faces together.", "The slab's two sides differ, so its energy and stress are their means, and any pair of numbers is in the order of the terminations.", "The slab is bare and stoichiometric. A learned potential (PET-OMat) chose its cut and starting positions, from which r²SCAN relaxed it, with its middle held. A reconstruction may have been missed, and no other thickness was tried.", "The values leave out spin–orbit coupling."], "values": {"mean_surface_energy_J_per_m2": 1.81, "work_function_eV": [3.8, 4.11], "mean_tensile_surface_stress_averaged_over_directions_N_per_m": 1.1, "outer_atoms_move_out_from_slab_middle_A": [{"W": -0.12}, {"Al": -0.1}]}, "structure": {"cell": {"a": 5.242, "b": 17.69, "c": 5.201, "beta": 99.76}, "sites": [["W", "2a", 0, 0, 0], ["W", "4b", 0.1609, 0.3634, 0.6635], ["Al", "2a", 0.4861, 0, 0.8404], ["Al", "2a", 0.8431, 0, 0.4791], ["Al", "4b", 0.1749, 0.1181, 0.7761], ["Al", "4b", 0.2984, 0.234, 0.4131], ["Al", "4b", 0.3167, 0.3753, 0.1874], ["Al", "4b", 0.336, 0.0769, 0.3028], ["Al", "4b", 0.4674, 0.2497, 0.9214]], "relaxed_in": "r²SCAN", "starting_structure": "a calculated one from the Materials Project", "slab": {"atoms": 45, "thickness_A": 15.4, "surface_cell": {"a": 5.24, "b": 9.23, "gamma": 73.5}}}, "ground_state": {"method": "r²SCAN", "program": "dft", "energy_above_hull_meV_per_atom": 34, "magnetic_order": "none"}, "notes_on_the_results": {"notes": ["Another cut of this face gives 1.85 J/m², as the mean of its two sides."]}, "run_times": {"this_property": ["The learned potential PET-OMat, first guess at the structure, which DFT may not use (15 atoms): 11 s on 4 vCPUs (AMD EPYC).", "The learned potential PET-OMat, screening and relaxations of candidate slabs, 3 runs (at most 112 atoms): from 78 s (1 face) to 5.9 min (15 faces) on 16 vCPUs (AMD EPYC), summing to 10 min.", "r²SCAN relaxation in a fixed cell, 4 runs (cell with vacuum): from 2.1 min (30 atoms, 49 k-points, 6 steps) to 12 min (45 atoms, 28 k-points, 6 steps) on 16 vCPUs, summing to 27 min.", "r²SCAN single point, 7 runs: from 37 s (15 atoms, 968 k-points) to 2.2 min (45 atoms, 66 k-points, cell with vacuum) on 16 vCPUs, summing to 7.8 min.", "Together these used 12 vCPU-hours.", "These runs were for 4 cuts of its faces together."]}}